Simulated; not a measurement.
{"formula": "Nb2Fe3Ga", "space_group": "P6_3/mmc", "property": "optical response and colour of a metal", "method": {"name": "r²SCAN", "program": "dft", "known_error": "In our tests on 21 metals, its reflectance near 633 nm missed the measured one by 4 percentage points in the median, but by 19 to 28 in copper, TiN and AuAl₂, and in an earlier test by 38 in VN."}, "notes": ["The spectrum is that of independent particles, without local fields or spin–orbit coupling. The free electrons' damping isn't calculated, but taken as 0.1 eV. The transitions between bands are smeared by 0.1 eV, and their lifetimes, which would smooth peaks and dips, are left out.", "A reflectance is a flat surface's at normal incidence, and the colour is that of its mirror reflection in daylight. They and ε are means over polarisations. The film is free-standing and has that mean ε, and the sunlight is AM1.5G. The sphere is far smaller than the wavelength, and a value for a range is a mean over photon energy.", "These are the figures of the magnetic order that is given, and can change much with that order. The plasma energy and colour can be far off if the moments are false.", "The lowest plasmon is taken as the first energy at which ε₁ rises through zero with an ε₂ under 2, or under 5 if that zero is sharp. The strongest peak of energy loss can lie far higher. Over 8 eV ε₁ often grazes zero, so the plasmon can be many eV wide, and another zero could have counted. Its energy hasn't been tested against measurement.", "The remaining notes are on the crystal's structure and ground state.", "r²SCAN puts the magnetic metals Cr, Fe and Co too low in energy beside many of their compounds, so one that has been made can seem unstable, most of all where that element is among its competing phases.", "r²SCAN can give a metal moments that are too large, or that the real one lacks, and can choose the wrong order."], "structure": {"cell": {"a": 4.866, "c": 8.13}, "sites": [["Nb", "4f", "1/3", "2/3", 0.0634], ["Fe", "6h", 0.8286, 0.6572, 0.25], ["Ga", "2a", 0, 0, 0]], "relaxed_in": "r²SCAN", "starting_structure": "a calculated one, made by putting other elements into a structure from the Materials Project or the Crystallography Open Database and relaxing it with the learned potential PET-OMat"}, "values": {"unscreened_plasma_energy_of_free_electrons_eV": 2.41, "least_unscreened_plasma_energy_over_polarisations_eV": 2.31, "polarisation_of_plasmon_and_onset": "along c", "lowest_plasmon_eV": 19.07, "interband_onset_eV": null, "reflectance_percent": {"450 nm": 56, "550 nm": 56, "633 nm": 58, "650 nm": 58}, "permittivity_at_633_nm": {"ε1": 0.31, "ε2": 26}, "interband_ε2": {"0.5 eV": 109, "0.75 eV": 69, "1 eV": 44, "1.25 eV": 38, "1.5 eV": 35, "2 eV": 26, "3 eV": 17, "5 eV": 9.0}, "colour_CIELAB": {"L*": 80, "a*": 0, "b*": 0, "C*": 0}, "sunlight_absorbed_by_an_opaque_piece_percent": 38, "daylight_through_a_10_nm_film_percent": 17, "width_of_hyperbolic_range_eV": 0.0, "absorption_of_a_small_sphere_in_water_um2_per_um3": {"400 to 700 nm": 12, "700 to 1350 nm": 4.0}, "mean_interband_ε2_from_800_to_2500_nm": 55}, "ground_state": {"method": "r²SCAN", "program": "dft", "energy_above_hull_meV_per_atom": 7, "magnetic_order": "antiferromagnetic"}, "notes_on_the_results": {"notes": ["The free electrons' plasma energy is 2.41 eV (2.3 across c and 2.6 along c). The plasmon is given for light polarised along c, where the crystal conducts best. That polarisation's ε₁ first rises through zero at 0.77 eV, but with an ε₂ of 49 that is too damped to count as a plasmon. The lowest zero that is sharp, or has little loss, is the plasmon at 19.07 eV.", "For light polarised along c, the ε₂ of the transitions between bands is already over 1 at 0.3 eV, the lowest energy that is looked at, so no onset is given. A clear window, in which it stays under 1 just above the plasmon, is looked for only where the plasmon lies under 5 eV.", "At 633 nm, by axis, ε is 1.3 + 26i across c and −1.7 + 28i along c. Depending on the polarisation, it reflects 57% across c and 60% along c, a contrast of 3 points.", "The absorption of a small sphere of it in water has no strong, clear peak between 0.5 and 5 eV, but rises to 58 μm² per μm³ by 5 eV. The sphere's plasmon needs ε₁ near −3.5 and a small ε₂.", "From 0.77 eV to 1.21 eV, ε₁ is negative for one polarisation and positive for another, and that is the widest of several such stretches. But to count as hyperbolic it has to be larger in size than ε₂ in both, and no such range is 0.05 eV wide. Within that stretch it comes nearest at 0.88 eV, where ε is −19 + 61i across c and 6.5 + 47i along c."]}, "run_times": {"this_property": ["r²SCAN single point with independent-particle optics (12 atoms, 600 k-points, 190 bands, k·p interpolation between the k-points, spin-polarised): 1.8 min on 16 vCPUs (AMD EPYC)."]}}